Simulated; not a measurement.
{"formula": "Nb6WIr", "space_group": "Amm2", "property": "relaxed structure and formation energy", "method": {"name": "r²SCAN", "program": "dft", "known_error": "On alloys and other crystals with few anions or none in our tests, it missed measured formation enthalpies by 0.05 eV per atom and volumes by 1.5% on average. Its competing phases and elements may have used any of our builds. Put on one zero, their energies agreed within 0.13 meV per atom in nine of ten, but about one magnetic run in fifty ended in another state."}, "notes": ["A learned potential took the relaxation's first steps, and DFT finished it. No distortion of lower symmetry was looked for, except any that an order of spins or orbitals brings, so the crystal may be unstable against one.", "The values with spin–orbit coupling rest on a further run, with no atom moved. All the others leave it out.", "The hull is built from a list of measured and predicted phases of these elements, in the same method. Most of those were relaxed by a learned potential and then loosely by DFT, which in a few left the potential's cell as it was.", "In our tests the cohesive energies of 22 transition metals missed by 0.4 eV per atom on average, and a compound carries its elements' errors in proportion.", "The states at the Fermi level are averaged over about 0.1 eV.", "A label such as Nb1 counts that element's sites, in the structure's order.", "The formation energy is relative to bcc Nb, bcc W and fcc Ir."], "structure": {"cell": {"a": 4.57, "b": 6.484, "c": 9.212}, "sites": [["Nb", "2a", 0, 0, 0], ["Nb", "2b", 0.5, 0, 0.2504], ["Nb", "4d", 0, 0.2497, 0.2501], ["Nb", "4e", 0.5, 0.2476, 0.4999], ["W", "2a", 0, 0, 0.4989], ["Ir", "2b", 0.5, 0, 0.7496]], "relaxed_in": "r²SCAN", "before_relaxation": {"source": "a calculated one from the Alexandria database", "space_group": "Amm2", "cell": {"a": 4.596, "b": 6.524, "c": 9.242}, "sites": [["Nb", "2a", 0, 0, 0], ["Nb", "2b", 0.5, 0, 0.2502], ["Nb", "4d", 0, 0.2499, 0.2499], ["Nb", "4e", 0.5, 0.2475, 0.4998], ["W", "2a", 0, 0, 0.4988], ["Ir", "2b", 0.5, 0, 0.7496]]}}, "values": {"formation_energy_eV_per_atom": -0.229, "energy_above_hull_meV_per_atom": 30, "cohesive_energy_eV_per_atom": 6.94, "band_gap_eV": 0.0, "states_at_fermi_level_per_eV_per_atom": 0.52, "unenhanced_sommerfeld_coefficient_mJ_per_K2_per_mol_of_atoms": 1.22, "density_g_per_cm3": 11.36, "volume_Å3_per_atom": 17.06, "magnetic_order": "none", "formation_energy_with_spin_orbit_eV_per_atom": -0.229, "band_gap_with_spin_orbit_eV": 0.0, "states_at_fermi_level_with_spin_orbit_per_eV_per_atom": 0.52, "dimensions_of_bonding": 3, "is_polar": true, "nearest_neighbours_Å": {"Nb–W": 2.79, "Nb–Ir": 2.8, "Nb–Nb": 2.8}, "neighbours": {"Nb1": "10 Nb (4 at 2.81, 4 at 2.82 and 2 at 3.25 Å), 2 W at 3.24 Å and 2 Ir at 3.25 Å", "Nb2": "10 Nb (6 at 2.80, 2 at 2.83 and 2 at 3.25 Å), 2 W at 3.23 Å and 2 Ir at 3.24 Å", "Nb3": "10 Nb (4 at 2.80 to 2.82 and 6 at 3.24 to 3.25 Å), 2 Ir at 2.80 Å and 2 W at 2.81 and 2.83 Å", "Nb4": "2 W at 2.79 Å, 10 Nb (4 at 2.80 to 2.83 and 6 at 3.21 to 3.27 Å) and 2 Ir at 2.81 and 2.83 Å", "W": "12 Nb (8 at 2.79 to 2.83 and 4 at 3.23 to 3.24 Å) and 2 Ir at 3.25 Å", "Ir": "12 Nb (8 at 2.80 to 2.83 and 4 at 3.24 to 3.25 Å) and 2 W at 3.25 Å"}, "lowest_mixture_of_other_formulas": [{"formula": "Nb3Ir", "space_group": "Pm-3n", "share_of_atoms": 0.417, "formation_energy_eV_per_atom": -0.487, "structure_is_from": "the Materials Project"}, {"formula": "Nb15Ir", "space_group": "Pm-3m", "share_of_atoms": 0.333, "formation_energy_eV_per_atom": -0.126, "structure_is_from": "our own calculations"}, {"formula": "NbW", "space_group": "Fd-3m", "share_of_atoms": 0.25, "formation_energy_eV_per_atom": -0.058, "structure_is_from": "OQMD"}], "energy_above_that_mixture_meV_per_atom": 30}, "notes_on_the_results": {"notes": ["Another structure of this formula, one from Alexandria in space group Pm-3, lies 2 meV per atom below the crystal, which counts as a tie, and its volume is about 2% larger.", "No lower state came from starting with parallel or opposed spins."]}, "run_times": {"relaxation_and_ground_state": ["The learned potential PET-MAD, first guess at the structure, which DFT may not use (8 atoms): 11 s on 4 vCPUs (AMD EPYC).", "r²SCAN single point, 8 runs (8 atoms): from 12 s (240 k-points, light settings) to 29 s (672 k-points) on 4 vCPUs (AMD EPYC), summing to 2.8 min.", "r²SCAN single point, 4 runs (16 atoms, spin-polarised, light settings): from 16 s (120 k-points) to 22 s (128 k-points) on 16 vCPUs (AMD EPYC), summing to 74 s.", "r²SCAN relaxation, 2 runs (8 atoms): 13 s (256 k-points, 6 steps) and 16 s (672 k-points, 4 steps) on 16 vCPUs (AMD EPYC).", "r²SCAN single point with band energies (8 atoms, 360 k-points, bands at 275 k-points): 12 s on 16 vCPUs (AMD EPYC).", "r²SCAN single point with density of states (8 atoms, 175 k-points, 1,400-point k-mesh for the density of states): 12 s on 16 vCPUs (AMD EPYC).", "r²SCAN+SOC single point with density of states (8 atoms, 175 k-points, 1,400-point k-mesh for the density of states): 36 s on 16 vCPUs (AMD EPYC).", "Together these used 55 vCPU-minutes."]}}